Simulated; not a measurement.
{"series": "As (in place of Si) paired with another guest in NiSi", "what_changes": "the other guest", "about": "These values are gathered from the members' own records, and the series may have further members that aren't given here. A pair of members is compared in the methods that have both. The methods disagree on it if two put it in opposite orders, each by more than any stated margin, and it's otherwise too close to tell if one is within that margin. Signs are counted likewise. A percentage is null where the mean size is within the margin. Agreement between methods doesn't show that they're right.", "quantities": [{"quantity": "the greatest binding energy among the forms calculated, positive where the two attract, in eV", "methods_and_checks": ["Plane-wave PAW DFT in VASP 6.6.1, at 0 K and with no zero-point energy, in one periodic supercell of the ideal crystal. The learned potential PET-MAD proposed starts, and r²SCAN relaxed them. PBEsol and RPBE are single points on those structures, scaled to each one's own volume, and might themselves prefer others. All three share r²SCAN's corrections for a denser k-mesh and for elastic images. Against five measured pairs of substitutional metals in Cu and Ag, r²SCAN's mean error is 0.03 eV (29%), and it missed our mark on their differences, so close members may be out of order. It binds six measured pairs with interstitial guests in Nb and Ta 8 to 80% too weakly, which met our mark for two interstitials, and missed it for an interstitial with a substitutional guest. Compounds haven't been checked. In three tests in Al and Cu, a larger cell moved r²SCAN's values by 0.001 to 0.08 eV (2 to 60%)."], "members": [{"member": "As (in place of Si)", "note": "r²SCAN's are 3.19 Å apart.", "r²SCAN": 0.027, "PBEsol": 0.021, "RPBE": 0.027}, {"member": "C (off-centre in a vacancy of Ni)", "note": "r²SCAN's are 3.09 Å apart. Its own record lists doubts.", "r²SCAN": 0.263, "PBEsol": 0.254, "RPBE": 0.237}, {"member": "F (off-centre in a vacancy of Si)", "note": "r²SCAN's are 3.00 Å apart. Its own record lists doubts.", "r²SCAN": 0.336, "PBEsol": 0.299, "RPBE": 0.296}, {"member": "H (between the sites)", "note": "r²SCAN's are 3.77 Å apart.", "r²SCAN": -0.003, "PBEsol": -0.011, "RPBE": -0.003}, {"member": "N (off-centre in a vacancy of Ni)", "note": "r²SCAN's are 3.14 Å apart. Its own record lists doubts.", "r²SCAN": 0.264, "PBEsol": 0.255, "RPBE": 0.248}, {"member": "O (off-centre in a vacancy of Ni)", "note": "r²SCAN's are 2.91 Å apart. Its own record lists doubts.", "r²SCAN": 0.531, "PBEsol": 0.495, "RPBE": 0.482}], "agreement": {"margin": 0.02, "all methods": {"on_each_member's_sign": {"agree": 5, "disagree": 0, "too_close_to_tell": 1}, "on_each_pair's_order": {"agree": 14, "disagree": 0, "too_close_to_tell": 1}}, "PBEsol against r²SCAN": {"on_each_member's_sign": {"agree": 5, "disagree": 0, "too_close_to_tell": 1}, "on_each_pair's_order": {"agree": 14, "disagree": 0, "too_close_to_tell": 1}, "mean_difference": -0.0175, "mean_absolute_difference_as_percent_of_the_mean_size": 7.4, "mean_absolute_difference_in_changes_between_members_as_percent_of_their_mean_size": 6.6}, "RPBE against r²SCAN": {"on_each_member's_sign": {"agree": 5, "disagree": 0, "too_close_to_tell": 1}, "on_each_pair's_order": {"agree": 14, "disagree": 0, "too_close_to_tell": 1}, "mean_difference": -0.0218, "mean_absolute_difference_as_percent_of_the_mean_size": 9.2, "mean_absolute_difference_in_changes_between_members_as_percent_of_their_mean_size": 10.4}}}, {"quantity": "the binding energy of the closest form calculated (r²SCAN's lowest of any within 0.15 Å of the least distance), positive where the two attract, in eV", "methods_and_checks": ["Plane-wave PAW DFT in VASP 6.6.1, at 0 K and with no zero-point energy, in one periodic supercell of the ideal crystal. The learned potential PET-MAD proposed starts, and r²SCAN relaxed them. PBEsol and RPBE are single points on those structures, scaled to each one's own volume, and might themselves prefer others. All three share r²SCAN's corrections for a denser k-mesh and for elastic images. Against five measured pairs of substitutional metals in Cu and Ag, r²SCAN's mean error is 0.03 eV (29%), and it missed our mark on their differences, so close members may be out of order. It binds six measured pairs with interstitial guests in Nb and Ta 8 to 80% too weakly, which met our mark for two interstitials, and missed it for an interstitial with a substitutional guest. Compounds haven't been checked. In three tests in Al and Cu, a larger cell moved r²SCAN's values by 0.001 to 0.08 eV (2 to 60%)."], "members": [{"member": "As (in place of Si)", "note": "r²SCAN's are 2.80 Å apart.", "r²SCAN": 0.011, "PBEsol": 0.002, "RPBE": 0.014}, {"member": "C (off-centre in a vacancy of Ni)", "note": "r²SCAN's are 1.97 Å apart. Its own record lists doubts.", "r²SCAN": -0.053, "PBEsol": -0.056, "RPBE": -0.036}, {"member": "F (off-centre in a vacancy of Si)", "note": "r²SCAN's are 2.76 Å apart. Its own record lists doubts.", "r²SCAN": 0.159, "PBEsol": 0.16, "RPBE": 0.157}, {"member": "H (between the sites)", "note": "r²SCAN's are 2.15 Å apart.", "r²SCAN": -0.113, "PBEsol": -0.131, "RPBE": -0.101}, {"member": "N (off-centre in a vacancy of Ni)", "note": "r²SCAN's are 2.82 Å apart. Its own record lists doubts.", "r²SCAN": 0.216, "PBEsol": 0.178, "RPBE": 0.18}, {"member": "O (off-centre in a vacancy of Ni)", "note": "r²SCAN's are 2.91 Å apart. Its own record lists doubts.", "r²SCAN": 0.531, "PBEsol": 0.495, "RPBE": 0.482}], "agreement": {"margin": 0.02, "all methods": {"on_each_member's_sign": {"agree": 5, "disagree": 0, "too_close_to_tell": 1}, "on_each_pair's_order": {"agree": 14, "disagree": 0, "too_close_to_tell": 1}}, "PBEsol against r²SCAN": {"on_each_member's_sign": {"agree": 5, "disagree": 0, "too_close_to_tell": 1}, "on_each_pair's_order": {"agree": 14, "disagree": 0, "too_close_to_tell": 1}, "mean_difference": -0.0172, "mean_absolute_difference_as_percent_of_the_mean_size": 9.7, "mean_absolute_difference_in_changes_between_members_as_percent_of_their_mean_size": 7.3}, "RPBE against r²SCAN": {"on_each_member's_sign": {"agree": 5, "disagree": 0, "too_close_to_tell": 1}, "on_each_pair's_order": {"agree": 15, "disagree": 0}, "mean_difference": -0.00917, "mean_absolute_difference_as_percent_of_the_mean_size": 11.0, "mean_absolute_difference_in_changes_between_members_as_percent_of_their_mean_size": 11.5}}}]}